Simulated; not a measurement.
{"formula": "Rb2Y2ZrSe6", "space_group": "C2/m", "property": "electric field gradients and quadrupole couplings", "method": {"name": "r²SCAN+rVV10", "program": "dft", "known_error": "In our tests on 74 crystals, 83 quadrupole couplings of various elements lay typically 10% from the measured ones, and within 25% four times in five, though small ones can be far off."}, "notes": ["The gradients are for atoms at rest. Vzz is the tensor's principal value of largest size. A coupling is the size of eQVzz/h, for the isotope's tabulated quadrupole moment Q (Stone, IAEA, INDC(NDS)-0833, 2021). A site's number counts its element's sites in the structure's order.", "The remaining notes are on the crystal's structure and ground state.", "The gap in r²SCAN+rVV10 is typically 20 to 30% too narrow, by our tests."], "values": {"sites": {"Rb": {"Vzz_1e21_V_per_m2": -4.93, "asymmetry": 0.15, "Vzz_axis": "at 44° to its shortest bond (to Se)", "isotope": "87Rb", "quadrupole_coupling_size_MHz": 15.9, "highest_NQR_line_MHz": 7.98}, "Y": {"Vzz_1e21_V_per_m2": 0.83, "asymmetry": 0.25}, "Zr": {"Vzz_1e21_V_per_m2": 0.58, "asymmetry": 0.79, "isotope": "91Zr", "quadrupole_coupling_size_MHz": 2.48, "highest_NQR_line_MHz": 0.679}, "Se1": {"Vzz_1e21_V_per_m2": 2.76, "asymmetry": 0.03}, "Se2": {"Vzz_1e21_V_per_m2": 2.83, "asymmetry": 0.02}}}, "structure": {"cell": {"a": 7.038, "b": 12.133, "c": 8.403, "beta": 106.74}, "sites": [["Rb", "4g", 0, 0.1707, 0], ["Y", "4h", 0, 0.3331, 0.5], ["Zr", "2c", 0, 0, 0.5], ["Se", "4i", 0.2519, 0, 0.3076], ["Se", "8j", 0.2266, 0.1584, 0.6935]], "relaxed_in": "r²SCAN+rVV10", "starting_structure": "a calculated one from the Alexandria database"}, "ground_state": {"method": "r²SCAN+rVV10", "program": "dft", "energy_above_hull_meV_per_atom": 2, "magnetic_order": "none"}, "run_times": {"this_property": ["r²SCAN+rVV10 single point with electric field gradients (11 atoms, 108 k-points): 17 s on 16 vCPUs (Intel Xeon)."]}}